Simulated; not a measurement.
{"material": "amorphous Si₅₄H₄₆ at 1.643 g/cm³", "family": "covalent amorphous films", "design": {"base": "Si", "second": "H", "second_percent": 46, "third": null, "third_percent": 0, "fourth": null, "fourth_percent": 0, "packing": 80}, "nominal_atomic_percent": {"H": 46.0, "Si": 54.0}, "method": "One cell of this glass, which learned potentials quenched from the melt and DFT then relaxed. One cell's values scatter about the glass's. Springs hindered gas molecules from forming while it was hot, and where there is Si they also hinder any O from bonding to C or H. The density is an input. So fast a quench leaves far more dangling bonds than a real film has, and the composition may really crystallise or unmix. VASP then calculated the cells in r²SCAN+rVV10 at one k-point, without spin. A cell counts as relaxed if no force is over 0.15 eV/Å. A learned potential proposes how the ions follow a strain or a field, and directions in which it slides are pinned. That can leave one cell's modulus a fifth too high. The moduli are Voigt's averages, an upper bound. Neighbours are counted within 0.4 Å of the sum of their covalent radii but not across four-membered rings, and their means are over the atoms other than hydrogen. The mean bond length averages each kind of bond's median, and leaves out bonds to hydrogen. The formation energy is from the elements' crystals and molecules, whose runs had their own cutoff and k-meshes, with no correction. The electrons' responses are plain r²SCAN's. The spectrum is of independent electrons on a finer mesh, with the empty bands raised by HSE06's shift. The index is at 633 nm, from ε∞ in a finite field, with that spectrum's dispersion. A defect's absorption can pull a cell's index below √ε∞.", "check_against_measurements": {"summary": "Against measurements on deposited films, at their measured densities, this method's mean error, and its root-mean-square error in a change, were: Young's modulus 15% high and 31% (9 cases, and 4 with no value); index 31% high and 76% (10 cases, and 7 with no value); dielectric constant κ 4% low and 23% (13 cases, and 1 with no value). Over amorphous materials of all sorts, they were 1% high and 2% for 50 bond lengths, and 1% high and 13% for 53 coordination numbers. The index did no better than predicting no change. No formation energy or thermal conductivity was compared.", "properties": {"Young's modulus": {"bar": "missed, with an error in a change of 31%, against a bar of 22% and 143% for predicting no change", "least_change_taken_as_resolved": "37%"}, "dielectric constant κ": {"bar": "missed, with an error in a change of 23%, against a bar of 15% and 40% for predicting no change", "least_change_taken_as_resolved": "27%"}, "mean bond length": {"bar": "missed, with an error in a change of 2.7% among films, against a bar of 2% and 22% for predicting no change", "least_change_taken_as_resolved": "4%"}, "mean coordination number": {"bar": "missed, with an error in a change of 13% (15% among films), against a bar of 10% and 69% for predicting no change", "least_change_taken_as_resolved": "17%"}}, "failed": {"refractive index": "an error in a change of 76%, against a bar of 3.5% and 18% for predicting no change"}}, "atoms_in_the_cell": {"H": 68, "Si": 80}, "density_g_per_cm3": 1.643, "youngs_modulus_gpa": 35.187, "mean_coordination": 3.975, "mean_bond_length_angstrom": 2.34, "formation_energy_ev_per_atom": 0.157, "pressure_gpa": 0.502, "bulk_modulus_gpa": 23.421, "shear_modulus_gpa": 14.079, "failures": [], "structure_from_the_learned_potential": {"cubic_cell_side_angstrom": 13.276, "positions_angstrom": {"H": [[4.476, 1.444, 5.113], [9.343, 6.836, 4.169], [12.218, 6.662, 10.203], [13.003, 7.638, 1.268], [10.002, 9.887, 4.713], [3.834, 3.908, 4.895], [12.666, 3.906, 0.28], [12.233, 7.904, 4.71], [3.202, 0.202, 0.297], [7.155, 12.106, 2.651], [13.094, 6.068, 12.626], [8.36, 12.123, 0.611], [8.347, 4.407, 5.015], [11.528, 12.624, 12.718], [9.603, 11.052, 12.136], [7.054, 6.421, 7.17], [6.949, 10.979, 10.016], [5.795, 10.218, 5.185], [6.001, 0.863, 10.428], [6.246, 9.926, 2.126], [6.638, 1.521, 4.911], [5.031, 5.097, 2.889], [11.105, 8.817, 10.263], [1.147, 0.128, 3.071], [13.146, 11.95, 6.599], [9.842, 4.022, 9.31], [12.39, 1.753, 1.369], [2.378, 3.516, 11.357], [0.466, 11.749, 12.617], [7.208, 9.158, 9.0], [12.963, 9.274, 12.822], [2.102, 9.796, 13.262], [5.08, 5.969, 4.746], [13.165, 12.24, 8.83], [11.138, 11.475, 1.273], [5.22, 0.639, 2.613], [7.552, 4.251, 7.568], [13.201, 1.949, 4.721], [8.116, 1.744, 1.285], [3.441, 2.249, 2.81], [2.484, 11.427, 2.85], [9.674, 2.954, 3.611], [2.354, 2.117, 5.514], [7.345, 9.945, 7.026], [5.695, 2.87, 3.421], [11.926, 6.123, 7.101], [4.729, 1.828, 9.137], [9.123, 11.238, 9.582], [3.811, 9.018, 1.446], [5.405, 12.634, 4.339], [9.875, 5.333, 1.811], [9.426, 8.537, 12.296], [1.891, 3.215, 0.515], [11.267, 4.857, 11.356], [0.614, 6.796, 9.061], [1.774, 7.46, 12.789], [7.39, 8.106, 4.757], [9.878, 8.375, 7.042], [2.781, 11.665, 11.944], [9.262, 6.134, 8.196], [1.619, 5.799, 11.057], [2.454, 5.001, 1.961], [8.58, 7.778, 9.784], [0.048, 4.926, 1.891], [7.987, 9.833, 0.538], [9.432, 12.872, 2.508], [1.034, 8.883, 3.183], [12.058, 6.324, 3.304]], "Si": [[10.391, 7.519, 12.799], [12.733, 12.528, 11.854], [12.593, 9.116, 5.497], [8.943, 1.003, 9.354], [12.483, 2.412, 9.712], [5.639, 12.829, 7.504], [6.714, 9.172, 0.928], [8.339, 7.805, 3.65], [0.314, 1.501, 7.856], [6.732, 3.603, 8.636], [2.585, 12.344, 5.774], [5.676, 6.754, 7.637], [3.873, 8.044, 2.564], [10.927, 9.435, 7.118], [5.813, 8.67, 8.914], [2.846, 4.013, 7.987], [12.023, 9.405, 9.246], [11.0, 6.256, 10.923], [2.235, 0.163, 7.86], [8.768, 0.911, 11.687], [4.498, 6.963, 5.687], [12.519, 4.787, 6.785], [2.417, 4.603, 0.528], [10.378, 2.745, 8.772], [7.115, 1.355, 7.959], [5.27, 9.594, 12.402], [3.98, 10.048, 8.511], [10.921, 3.114, 6.501], [8.499, 12.0, 12.423], [4.802, 4.96, 8.873], [0.871, 4.957, 5.143], [3.271, 1.962, 8.892], [9.048, 6.378, 9.643], [7.585, 2.219, 13.248], [12.393, 1.426, 5.866], [12.277, 2.496, 0.08], [12.736, 10.937, 3.995], [4.648, 0.011, 5.439], [6.727, 11.107, 6.331], [11.446, 10.292, 2.122], [10.284, 2.573, 12.201], [0.161, 1.473, 11.597], [4.88, 2.072, 2.483], [2.625, 3.563, 5.685], [1.284, 6.1, 12.467], [5.182, 6.14, 1.843], [12.164, 11.667, 9.766], [9.097, 5.95, 0.696], [0.814, 8.27, 8.974], [12.037, 12.412, 5.694], [1.728, 7.561, 3.306], [10.03, 12.268, 8.993], [1.467, 12.098, 3.713], [7.515, 4.834, 10.566], [2.767, 8.889, 10.177], [5.319, 5.616, 11.098], [2.144, 6.895, 5.544], [3.042, 10.113, 6.316], [12.139, 8.648, 0.614], [2.984, 10.205, 12.142], [9.173, 3.171, 4.997], [3.966, 12.293, 9.047], [4.506, 9.069, 4.72], [0.157, 5.8, 3.082], [4.645, 4.808, 13.195], [5.297, 2.594, 0.277], [6.511, 11.311, 11.399], [1.258, 8.675, 6.703], [5.089, 13.086, 10.967], [0.563, 3.855, 8.463], [8.515, 11.945, 3.217], [8.418, 12.41, 5.455], [7.3, 7.049, 1.718], [3.893, 1.023, 12.534], [10.167, 11.634, 6.775], [8.634, 4.16, 12.53], [4.862, 7.879, 10.867], [2.379, 2.043, 11.097], [7.86, 1.396, 5.749], [9.486, 9.823, 3.305]]}}, "structure_relaxed_by_dft": {"cubic_cell_side_angstrom": 13.276, "positions_angstrom": {"H": [[4.494, 1.428, 5.005], [9.46, 6.762, 3.964], [12.221, 6.682, 10.154], [12.928, 7.67, 1.288], [9.994, 9.798, 4.78], [3.767, 3.914, 4.875], [12.623, 4.003, 0.191], [12.158, 7.923, 4.706], [3.233, 0.187, 0.3], [7.06, 12.01, 2.779], [13.074, 6.133, 12.668], [8.245, 12.134, 0.655], [8.314, 4.492, 5.091], [11.5, 12.636, 12.708], [9.594, 11.023, 12.238], [6.969, 6.403, 7.11], [6.994, 10.906, 10.007], [6.343, 10.188, 6.145], [6.003, 0.863, 10.412], [6.23, 9.825, 2.116], [6.644, 1.519, 4.95], [5.059, 4.943, 2.816], [11.144, 8.863, 10.285], [1.164, 0.09, 3.003], [0.012, 11.976, 6.543], [9.83, 4.061, 9.319], [12.298, 1.88, 1.37], [2.412, 3.517, 11.36], [0.475, 11.798, 12.74], [7.222, 9.044, 8.794], [12.91, 9.332, 12.829], [2.067, 9.763, 13.202], [5.019, 5.865, 4.701], [0.043, 12.228, 8.897], [11.007, 11.497, 1.314], [5.255, 0.567, 2.504], [7.562, 4.304, 7.528], [13.186, 2.059, 4.722], [8.135, 1.771, 1.252], [3.514, 2.235, 2.787], [2.508, 11.372, 2.804], [9.646, 3.042, 3.663], [2.316, 2.081, 5.507], [7.806, 10.801, 8.005], [5.83, 2.774, 3.353], [11.868, 6.173, 7.127], [4.681, 1.88, 9.185], [9.287, 11.253, 9.642], [3.745, 8.781, 1.289], [5.533, 12.58, 4.419], [9.907, 5.288, 1.703], [9.387, 8.534, 12.234], [1.88, 3.14, 0.459], [11.257, 4.877, 11.334], [0.612, 6.812, 9.04], [1.843, 7.416, 12.792], [7.457, 7.87, 4.765], [9.837, 8.491, 7.066], [2.764, 11.661, 11.914], [9.207, 6.211, 8.195], [1.558, 5.748, 11.064], [2.445, 4.89, 1.977], [8.552, 7.842, 9.866], [13.262, 4.819, 1.922], [8.009, 9.751, 0.515], [9.328, 12.816, 2.609], [0.987, 8.826, 3.103], [11.927, 6.251, 3.283]], "Si": [[10.376, 7.545, 12.755], [12.752, 12.527, 11.913], [12.586, 9.127, 5.48], [8.927, 1.012, 9.369], [12.497, 2.4, 9.706], [5.555, 13.012, 7.542], [6.708, 9.118, 0.892], [8.364, 7.708, 3.594], [0.298, 1.504, 7.84], [6.715, 3.683, 8.596], [2.619, 12.3, 5.725], [5.572, 6.754, 7.508], [3.789, 7.92, 2.511], [10.94, 9.5, 7.122], [5.8, 8.639, 8.819], [2.783, 4.008, 7.958], [12.052, 9.432, 9.242], [11.007, 6.281, 10.893], [2.22, 0.146, 7.818], [8.733, 0.853, 11.687], [4.44, 6.973, 5.515], [12.469, 4.838, 6.812], [2.394, 4.537, 0.53], [10.363, 2.761, 8.815], [7.086, 1.443, 8.006], [5.25, 9.562, 12.38], [3.992, 10.039, 8.399], [10.896, 3.141, 6.538], [8.461, 11.958, 12.475], [4.738, 4.978, 8.803], [0.789, 4.943, 5.147], [3.228, 1.959, 8.871], [9.026, 6.447, 9.654], [7.565, 2.214, 13.214], [12.392, 1.472, 5.843], [12.293, 2.567, 0.047], [12.738, 10.941, 3.966], [4.67, 0.009, 5.404], [6.982, 11.319, 6.889], [11.355, 10.313, 2.149], [10.268, 2.533, 12.165], [0.168, 1.473, 11.613], [4.944, 2.019, 2.434], [2.558, 3.543, 5.659], [1.269, 6.078, 12.486], [5.148, 6.051, 1.827], [12.264, 11.691, 9.798], [9.098, 5.93, 0.621], [0.828, 8.286, 8.922], [12.143, 12.447, 5.678], [1.636, 7.481, 3.246], [10.14, 12.322, 9.03], [1.498, 12.067, 3.663], [7.469, 4.884, 10.518], [2.781, 8.913, 10.107], [5.253, 5.624, 11.034], [2.099, 6.87, 5.484], [3.145, 10.038, 6.154], [12.083, 8.688, 0.619], [2.973, 10.194, 12.102], [9.135, 3.249, 5.051], [3.92, 12.268, 9.03], [4.706, 9.058, 4.487], [0.04, 5.742, 3.083], [4.611, 4.792, 13.141], [5.281, 2.59, 0.213], [6.511, 11.265, 11.37], [1.284, 8.697, 6.643], [5.103, 13.053, 10.922], [0.52, 3.896, 8.47], [8.426, 11.881, 3.344], [8.472, 12.49, 5.563], [7.269, 6.98, 1.658], [3.9, 0.979, 12.501], [10.285, 11.735, 6.79], [8.612, 4.152, 12.433], [4.864, 7.892, 10.793], [2.38, 2.045, 11.091], [7.868, 1.454, 5.796], [9.44, 9.781, 3.383]]}}, "run_times": ["melt and quenches on learned NEPs in LAMMPS, and an anneal on PET-MAD-S 1.6, 6 runs (147 to 148 atoms): 6,766 to 7,175 s each on 4 vCPUs (AMD EPYC).", "r²SCAN+rVV10 relaxation in VASP, 6 runs (147 to 148 atoms): 371 to 2,875 s each on 16 vCPUs (AMD EPYC, Intel Xeon).", "r²SCAN response to a field in VASP, with no result, 2 runs: 110 to 171 s each on 16 vCPUs (AMD EPYC).", "r²SCAN+rVV10 elastic constants in VASP, 6 runs (147 to 148 atoms): 719 to 2,923 s each on 16 vCPUs (AMD EPYC, Intel Xeon).", "HSE06 levels in VASP, 4 runs (147 to 148 atoms): 98 to 131 s each on 16 vCPUs (AMD EPYC).", "r²SCAN optical spectrum in VASP, 4 runs (147 to 148 atoms): 444 to 613 s each on 16 vCPUs (AMD EPYC).", "r²SCAN response to a field in VASP, 2 runs (147 to 148 atoms): 1,126 to 1,496 s each on 16 vCPUs (AMD EPYC).", "r²SCAN+rVV10 force constants in VASP, 2 runs (147 to 148 atoms): 491 to 1,116 s each on 16 vCPUs (AMD EPYC)."]}